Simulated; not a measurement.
{"series": "Si3H8* + Br* → SiH3SiH2SiH2* + HBr* on NbSi₂(10-12)", "what_changes": "the layer that covers the face", "about": "These values are gathered from the members' own records, and the series may have further members that aren't given here. A pair of members is compared in the methods that have both. The methods disagree on it if two put it in opposite orders, each by more than any stated margin, and it's otherwise too close to tell if one is within that margin. Signs are counted likewise. A percentage is null where the mean size is within the margin. Agreement between methods doesn't show that they're right.", "quantities": [{"quantity": "the top above the reactants, in eV", "methods_and_checks": ["Plane-wave PAW DFT. rev-vdW-DF2 made the structures and vibrations, from starts that learned potentials proposed, and r²SCAN+rVV10, optB88-vdW and RPBE are single points on those structures. optB88-vdW is close kin to rev-vdW-DF2, so their agreement shows little. RPBE has no dispersion, so it binds large fragments too weakly, to the slab and to each other. A star marks what is adsorbed. Energies are electronic, with no zero-point energy unless they say so. PET-MAD ran with D3 dispersion. A covered cell keeps its whole layer, and no barrier to getting through that is counted. Against 15 barriers of small molecules on Ru, Rh, Ir and NiAl, derived from measurements (three are those of functionals that match molecular beams, one of them RPBE), the mean absolute error was 0.41 eV (46% of the mean size) in rev-vdW-DF2, 0.50 (55%) in r²SCAN+rVV10, 0.35 (39%) in optB88-vdW and 0.16 (18%) in RPBE. On average rev-vdW-DF2 put the 7 from the gas 0.56 eV (77%) too low, the 5 splittings on the surface 0.29 eV (31%) too low and the 3 recombinations 0.28 eV (22%) too high. In rev-vdW-DF2, 29 differences between them of over 0.2 eV (0.87 on average) were 58% off, and 86% had the right sign. So rev-vdW-DF2 missed our pass mark (0.2 eV and 25%, with differences under 50% off and 85% right in sign). RPBE met it. Trends between faces are barely tested. No measured case had a halogen, a precursor or a large ligand, or was on Mo or a silicide. That check is of clean faces. Among spectators only two values were checked, water's binding among O on Ru and CO's barrier to burning among O on Rh (with 0.44 of a layer, against the measured 0.5), and the mean absolute error was 0.18 eV (20% of the mean size) in rev-vdW-DF2, 0.33 (37%) in r²SCAN+rVV10, 0.18 (21%) in optB88-vdW and 0.27 (30%) in RPBE. These are too few for a pass."], "members": [{"member": "none", "note": "On the lowest proposed path DFT couldn't converge this step's saddle, so the barrier is only an estimate, which may be too high or too low.", "rev-vdW-DF2": 1.54, "r²SCAN+rVV10": 1.73, "optB88-vdW": 1.57, "RPBE": 1.5}, {"member": "Br*, 10 in the cell, or 6.5 a nm²", "note": "On the lowest proposed path DFT couldn't converge this step's saddle, so the barrier is only an estimate, which may be too high or too low. Its own record lists doubts. ", "rev-vdW-DF2": 2.14, "r²SCAN+rVV10": 2.31, "optB88-vdW": 2.27, "RPBE": 2.7}], "agreement": {"margin": 0.05, "all methods but RPBE": {"on_each_member's_sign": {"agree": 2, "disagree": 0}, "on_each_pair's_order": {"agree": 1, "disagree": 0}}, "all methods": {"on_each_member's_sign": {"agree": 2, "disagree": 0}, "on_each_pair's_order": {"agree": 1, "disagree": 0}}, "r²SCAN+rVV10 against rev-vdW-DF2": {"on_each_member's_sign": {"agree": 2, "disagree": 0}, "on_each_pair's_order": {"agree": 1, "disagree": 0}, "mean_difference": 0.18, "mean_absolute_difference_as_percent_of_the_mean_size": 9.8, "mean_absolute_difference_in_changes_between_members_as_percent_of_their_mean_size": 3.3}, "optB88-vdW against rev-vdW-DF2": {"on_each_member's_sign": {"agree": 2, "disagree": 0}, "on_each_pair's_order": {"agree": 1, "disagree": 0}, "mean_difference": 0.08, "mean_absolute_difference_as_percent_of_the_mean_size": 4.3, "mean_absolute_difference_in_changes_between_members_as_percent_of_their_mean_size": 16.7}, "RPBE against rev-vdW-DF2": {"on_each_member's_sign": {"agree": 2, "disagree": 0}, "on_each_pair's_order": {"agree": 1, "disagree": 0}, "mean_difference": 0.26, "mean_absolute_difference_as_percent_of_the_mean_size": 16.3, "mean_absolute_difference_in_changes_between_members_as_percent_of_their_mean_size": 100.0}}}]}